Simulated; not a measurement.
{"formula": "Sc3ZrBi2", "space_group": "P-4m2", "property": "magnetic moments under pressure", "method": {"name": "r²SCAN, from cells of slightly less and more volume with the shape and atoms relaxed, at 0 K", "program": "dft", "known_error": "In our tests of r²SCAN on three strongly magnetic metals, the net moment's fall with pressure was within 12% of the measured one in two of them, but three times too small in YFe₂, and in 29 crystals whose d ln m/d ln V was 1 or more, another meta-GGA found no magnetic order in half, and typically differed by a factor of two in the rest."}, "notes": ["The values leave out spin–orbit coupling.", "The remaining notes are on the crystal's structure and ground state.", "r²SCAN can give a metal moments that are too large, or that the real one lacks, and can choose the wrong order."], "caution": "The crystal's structure or ground state is in some doubt; see the notes after the results.", "structure": {"cell": {"a": 4.291, "c": 7.983}, "sites": [["Sc", "1a", 0, 0, 0], ["Sc", "2g", 0, 0.5, 0.3402], ["Zr", "1b", 0.5, 0.5, 0], ["Bi", "2g", 0, 0.5, 0.7159]], "relaxed_in": "r²SCAN", "starting_structure": "a calculated one from the Alexandria database"}, "values": {"log_moment_slope_with_log_volume": 2.68, "hydrostatic_bulk_modulus_GPa": 73.7}, "ground_state": {"method": "r²SCAN", "program": "dft", "energy_above_hull_meV_per_atom": 20, "magnetic_order": "antiferromagnetic", "kind_of_order_is_decided_in_this_method": false}, "notes_on_the_results": {"notes": ["With 2% less and more volume (steps of 0.02 in ln V), and the shape and atoms relaxed, in the same magnetic order, the pressure changes by +1.54 and −1.41 GPa, which is a bulk modulus of 73.7 GPa. Each 1% of volume changes a by 0.36% and c by 0.27%.", "The integral of the spin density's size, which is 0.22 μB per atom, changes by −4.92% when squeezed and by +5.79% when stretched, so d ln m/d ln V is 2.68.", "The remaining notes are on the crystal's structure and ground state.", "The magnetic order is undecided, since the lowest states are too close to rank with confidence."]}, "run_times": {"this_property": ["r²SCAN relaxation in a fixed cell, 5 runs (12 atoms, 288 k-points, spin-polarised): from 32 s (2 steps) to 48 s (4 steps) on 16 vCPUs (AMD EPYC), summing to 3.2 min."]}}